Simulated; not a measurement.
{"formula": "AuSb2", "space_group": "P-3m1", "property": "electric field gradients and quadrupole couplings", "method": {"name": "r²SCAN+rVV10", "program": "dft", "known_error": "These runs use's own PAW data, which differ from the ground state's."}, "notes": ["The gradients are for atoms at rest. Vzz is the tensor's principal value of largest size. A coupling is the size of eQVzz/h, for the isotope's tabulated quadrupole moment Q (Stone, IAEA, INDC(NDS)-0833, 2021).", "Spin–orbit coupling is left out, which can move the gradients at and beside Au and Sb. In our tests it moved some heavy elements' by next to nothing, and Bi's in Bi₂Se₃ by over half."], "caution": "Some of these results are doubtful; see the notes after them.", "values": {"sites": {"Au": {"Vzz_1e21_V_per_m2": 4.03, "asymmetry": 0.0, "Vzz_axis": "along c", "isotope": "197Au", "quadrupole_coupling_size_MHz": 53.2, "highest_NQR_line_MHz": 26.6}, "Sb": {"Vzz_1e21_V_per_m2": 3.03, "asymmetry": 0.0, "isotope": "121Sb", "quadrupole_coupling_size_MHz": 39.7, "highest_NQR_line_MHz": 11.9}}}, "structure": {"cell": {"a": 4.116, "c": 5.006}, "sites": [["Au", "1a", 0, 0, 0], ["Sb", "2d", "1/3", "2/3", 0.2942]], "relaxed_in": "r²SCAN+rVV10", "starting_structure": "a calculated one from the Alexandria database"}, "ground_state": {"method": "r²SCAN+rVV10", "program": "dft", "energy_above_hull_meV_per_atom": 33, "magnetic_order": "none"}, "notes_on_the_results": {"notes": ["By Löwdin's projections in the DFT code, Au's d orbitals hold 9.57 electrons, and dxy + dx²−y² − (dxz + dyz)/2 − dz² is −0.02, with z along the axis of Vzz. These counts move charge from anions to cations, so they compare only between sites with like neighbours, and to about 0.03 electron. A positive imbalance makes Vzz more positive, but uneven p orbitals, which aren't counted, often outweigh it.", "The gradient at Au is less sure than the known error says. Those of linear gold(I) were 11 to 38% too small, and those of square-planar gold(III) up to 1.9 mm/s off, most of all where the measured one is near zero.", "At Sb, a coarser mesh of k-points may change the gradient by up to a quarter, or by 0.04 × 10²¹ V/m² where it is small.", "The remaining notes are on the crystal's structure and ground state.", "The crystal lies 33 meV per atom above another structure of this formula, a measured one (COD 9016730) in space group Pa-3."]}, "run_times": {"this_property": ["r²SCAN+rVV10 single point with electric field gradients (3 atoms, 13,122 k-points): 98 s on 4 vCPUs (Intel Xeon).", "r²SCAN+rVV10 single point with electric field gradients on a coarser k-mesh as a check (3 atoms, 6,174 k-points): 89 s on 4 vCPUs (Intel Xeon).", "r²SCAN+rVV10 single point (3 atoms, 3,328 k-points): 30 s on 4 vCPUs (Intel Xeon).", "Together these used 14 vCPU-minutes."]}}